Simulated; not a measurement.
{"about": "The threshold displacement energy is the least kinetic energy that one atom of a crystal has to be given for a defect to be left behind. It decides which ions and electrons damage the crystal in plasma etching, ion implantation and electron microscopy, and it depends strongly on the direction of the kick.", "case": "O, bonded to 2 Si, in SiO2 (α-quartz structure), kicked in one direction (random direction 6, along [−0.78 1 −0.22 −0.16], 89° from pointing at a bonded neighbour)", "series": ["Displacing O, bonded to 2 Si, in SiO2 (α-quartz structure), as the kick's direction (indexed in hexagonal axes) changes", "Displacing an atom X, bonded to 2 A, in crystals AX2 of the α-quartz structure, with the kick's direction fixed (random direction 6, along [−0.78 1 −0.22 −0.16], 89° from pointing at a bonded neighbour), as the crystal changes"], "method": "Born–Oppenheimer molecular dynamics in r²SCAN, in VASP (plane waves to 400 eV, the PAW files Si_GW, O_GW_new, the Γ point alone, no spin, and Gaussian smearing of 0.1 eV), in a cell of 180 atoms at the lattice constants of r²SCAN. One atom of the relaxed crystal is given the kick, and our own velocity Verlet integrator moves the atoms on VASP's forces. Friction on the half of the atoms that lie farthest from the kick stands in for the rest of the crystal. A trajectory ends once every atom is back on a site of its own element, though not necessarily its first one, or once the damage has stopped changing. What is left is then relaxed, and counts as damage if an atom is still out of place and the cell lies over 0.5 eV above the perfect one. The kick is raised in strides of 20%, or more while no atom gets far, and the first stride that leaves damage is halved. Where an atom first went over 1.8 bonds and came back, at under two thirds of the threshold, the kicks 9.5% on either side are tried too.", "limits": "The nuclei are classical and start at rest, with no thermal or zero-point motion, which would blur the threshold. The electrons stay in their lowest state without spin, so excited states and doping play no part. The cell as a whole is neutral, though a vacancy and an interstitial in it can take opposite charges. Damage counts as lasting if it's still there at the end, however small the barrier to its healing, so much of it may not survive at room temperature. A stronger kick doesn't always leave more damage, and a narrow window of damage can be missed between the kicks that were tried, or below them.", "tests_of_the_method": "The cell's size, the friction and the rules for ending a trajectory were tested without DFT, on 180 thresholds in eight classical models of Si, diamond, SiC, GaN, CdTe, quartz and MgO, against longer runs in cells of about 4,000 atoms with no friction, and with the damage relaxed in both. Of the thresholds for any damage, 60% were the same and 86% within 20%, but 8% differed by over a factor of 1.5, and those for a vacancy and an interstitial did about as well. In the same models a search in steps of 9.5% found a lower window of damage in a tenth of the cases, a median 30% lower. The PAW files' errors at short range are from two free atoms' energy in r²SCAN, in VASP at 400 eV, less that with all electrons, in PySCF. Of 24 relaxed vacancy–interstitial pairs that were drawn at random (in Al2O3, AlN, GaAs, Ge, MgO, Si3N4, SiC, SiGe, SiO2), and run for 0.5 ps at about 250 K, 24 lasted. ", "lab_check": "In oxides this method missed its check against measurements. It sets r²SCAN's least threshold for a vacancy and an interstitial, over 10 to 16 directions, against one study's least threshold for each atom, as measured by irradiation with electrons: Al in Al2O3, 16.4 against 18 eV (−9%, Radiation Effects 74, 181 (1983)); O in Al2O3, 21.6 against 76 eV (−72%, Radiation Effects 74, 181 (1983)); O in MgO, 19.7 against 49 eV (−60%, J. Chem. Phys. 90, 807 (1989)). Other measurements for O in Al2O3 run from 40 to 90 eV. The median error is 60%, against a pass mark of 25%. Of the 3 pairs whose measured values differ by a factor of 1.5 or more, 3 are in the right order, against a mark of 80%, and the error in their log ratios is 81% of those ratios' size, against a mark of 50%. That is 3 of the 6 atoms that were planned, and the rest were left out for their cost and their little use in chips. Our damage may be among any element and has to last only a picosecond or less, whereas a measurement is put down to one element, and sees only defects that last far longer. The cause of the miss isn't known. These lowest pairs were each run for 0.5 ps at about 280 K and at 890 K. That of O in Al2O3 healed in one of its two runs, but the next lowest, at 23.7 eV, lasted, as did the other two.", "crystal_in_r²SCAN": {"name": "SiO2 (α-quartz structure)", "axes_in_which_directions_are_indexed_Å": {"a": [4.908, 0.0, 0.0], "b": [-2.454, 4.25, 0.0], "c": [0.0, 0.0, 5.402]}, "volume_per_atom_Å³": 12.52, "masses_Da": {"Si": 28.08, "O": 16.0}, "shortest_distance_between_the_supercell's_images_Å": 14.1, "the_struck_atom's_bonds_Å": {"Si": [1.62, 1.62]}, "the_struck_atom's_Bader_charge": -1.61, "mean_Bader_charges": {"Si": 3.23, "O": -1.62}}, "direction": {"name": "random direction 6, along [−0.78 1 −0.22 −0.16], 89° from pointing at a bonded neighbour", "unit_vector": [-0.736, 0.667, -0.114], "atoms_near_its_line": [{"element": "O", "ahead_Å": 3.46, "aside_Å": 0.76}, {"element": "Si", "ahead_Å": 4.07, "aside_Å": 0.97}, {"element": "O", "ahead_Å": 4.64, "aside_Å": 1.59}]}, "threshold_displacement_energy_in_r²SCAN": {"for_any_lasting_damage": {"eV": 12.5, "between_eV": [11.9, 13.1]}, "for_a_vacancy_and_an_interstitial": {"eV": 12.5, "between_eV": [11.9, 13.1]}, "about": "Each is the middle of the two kicks that it lies between. The second needs an empty site: one that is left over when as many sites as possible are each given an atom of their own, within 0.8 of their shortest bond, or 0.65 for an atom of another element that has a nearer site. In this open network, an atom with up to four neighbours also fills its first site while it keeps half of them, and has no bond to its own element. And a left-over site with up to four neighbours counts as empty only if the changes in all the atoms' coordination numbers, taken without sign and with 2 more for each bond between anions, add up to more than its own number of neighbours. Otherwise the network is taken to have only switched bonds. The second is usually sought up to three times the first, or 153 eV. The first also counts switched bonds and swapped atoms, if they cost over 0.5 eV. Either counts damage among any of the crystal's elements, and not only the struck one."}, "kicks_tried_in_r²SCAN": [{"kick_eV": 11.9, "outcome": "no damage: the crystal healed", "farthest_move_of_the_struck_atom_Å": 1.91, "most_kinetic_energy_of_another_atom_eV": 2.1, "fs": 104, "steps": 50, "drift_in_energy_as_percent_of_the_kick": 1.3}, {"kick_eV": 13.1, "outcome": "damage (empty sites: 1 O; atoms between sites or sharing one: 2 O; atoms that are shifted, but keep their neighbours: 1 O)", "farthest_move_of_the_struck_atom_Å": 3.39, "most_kinetic_energy_of_another_atom_eV": 0.4, "stored_energy_eV": 7.59, "fs": 237, "steps": 79, "drift_in_energy_as_percent_of_the_kick": 2.7}, {"kick_eV": 14.3, "outcome": "damage (empty sites: 1 O; atoms between sites or sharing one: 2 O)", "farthest_move_of_the_struck_atom_Å": 3.49, "most_kinetic_energy_of_another_atom_eV": 1.4, "stored_energy_eV": 7.6, "fs": 219, "steps": 74, "drift_in_energy_as_percent_of_the_kick": 2.0}], "course_of_the_weakest_damaging_kick_in_r²SCAN": {"kick_eV": 13.1, "columns": ["fs", "the struck atom's distance from its site, Å", "its kinetic energy, eV", "the cell's potential energy, eV"], "rows": [[2.68, 0.34, 12.56, 0.55], [4.48, 0.55, 11.62, 1.47], [6.29, 0.76, 10.32, 2.72], [8.17, 0.96, 8.8, 4.13], [12.3, 1.34, 5.59, 6.95], [18.78, 1.77, 2.25, 9.78], [28.66, 2.12, 0.49, 10.86], [42.33, 2.33, 0.45, 10.73], [64.83, 2.68, 0.2, 11.15], [94.82, 3.1, 0.3, 10.32], [139.79, 3.36, 0.14, 10.08], [211.04, 3.37, 0.04, 9.47]], "highest_potential_energy": {"eV": 11.15, "as_percent_of_the_kick": 85, "fs": 64.8, "the_struck_atom's_distance_from_its_site_Å": 2.68}, "most_kinetic_energy_of_another_atom": {"element": "Si", "eV": 0.43, "fs": 102.3}, "closest_approaches_Å": {"O–O": 1.39, "O–Si": 1.53, "Si–Si": 2.34}, "error_of_the_PAW_files_for_two_free_atoms_that_close_as_percent_of_the_kick": {"O–O": 0.3, "O–Si": 0.4}}, "what_it_leaves_in_r²SCAN": {"kick_eV": 13.1, "the_struck_atom_ends": "sharing a site of O with an atom of O, 3.2 Å from its start", "empty_sites": [{"element": "O", "from_the_struck_atom's_site_Å": 0.0}], "atoms_out_of_place": 3, "those_atoms": [{"atom": "the struck O (number 3)", "moved_Å": 3.18, "nearest_site": "O", "from_that_site_Å": 0.49, "from_the_nearest_empty_site_or_its_periodic_image_Å": 3.18, "shares_that_site_with_number": 141, "neighbours_Å": [["O", 1.47], ["Si", 1.66]]}, {"atom": "another O (number 141)", "moved_Å": 0.99, "nearest_site": "O", "from_that_site_Å": 0.99, "from_the_nearest_empty_site_or_its_periodic_image_Å": 4.41, "shares_that_site_with_number": 3, "neighbours_Å": [["O", 1.47], ["Si", 1.64], ["Si", 2.19]]}, {"atom": "another O (number 142)", "moved_Å": 0.74, "nearest_site": "O", "from_that_site_Å": 0.74, "from_the_nearest_empty_site_or_its_periodic_image_Å": 6.03, "neighbours_Å": [["Si", 1.61], ["Si", 1.63]], "note": "It keeps the neighbours that it started with."}], "atoms_that_took_a_like_atom's_site": 0, "stored_energy_eV": 7.59, "stored_as_percent_of_the_kick": 58}, "energies_by_method": {"about": "Single points in VASP, without spin, on the r²SCAN structures from the kick of 13.1 eV, each less the perfect cell's energy in the same method. They show how far the methods agree on the energies behind the threshold, and aren't thresholds themselves.", "potential_energy_of_its_highest_frame": {"r²SCAN": {"eV": 11.15}, "PBEsol": {"eV": 10.19, "percent_over_r²SCAN": -8.6}, "RPBE": {"eV": 10.15, "percent_over_r²SCAN": -8.9}, "HSE06": {"eV": 11.27, "percent_over_r²SCAN": 1.1}, "with_other_settings": {"r²SCAN on four k-points": {"eV": 11.15, "percent_over_r²SCAN": 0.0}, "r²SCAN at 900 eV, with the PAW files Si_GW, O_h_GW": {"eV": 11.24, "percent_over_r²SCAN": 0.9}}, "the_methods_agree_on_its_sign": true}, "energy_stored_in_the_relaxed_damage": {"r²SCAN": {"eV": 7.59}, "PBEsol": {"eV": 7.45, "percent_over_r²SCAN": -1.9}, "RPBE": {"eV": 7.5, "percent_over_r²SCAN": -1.2}, "HSE06": {"eV": 8.0, "percent_over_r²SCAN": 5.3}, "with_other_settings": {"r²SCAN on four k-points": {"eV": 7.6, "percent_over_r²SCAN": 0.1}, "r²SCAN at 900 eV, with the PAW files Si_GW, O_h_GW": {"eV": 7.96, "percent_over_r²SCAN": 4.9}}, "the_methods_agree_on_its_sign": true}, "spin": "In r²SCAN, a start from parallel moments on the atoms around the damage finds no lower state with spin."}, "projectiles_from_r²SCAN's_threshold_for_any_damage": {"about": "The least energy with which each could hand a free atom of this element 12.5 eV, in one head-on collision. These aren't a real ion's thresholds: it loses energy on its way in and pushes on several atoms at once, but in a compound can hand on more by way of another element's atom.", "ions_eV": {"H": 56.0, "He": 19.5, "B": 13.0, "F": 12.6, "Ar": 15.3, "As": 21.6, "Xe": 32.3}, "electron_keV": 84.2}, "further_tests": ["In one r²SCAN trajectory at about 860 K, the relaxed damage from the kick of 13.1 eV was still there after 0.5 ps.", "In one r²SCAN trajectory at about 250 K, the relaxed damage from the kick of 13.1 eV was still there after 0.5 ps."], "structures": {"about": "Lengths are in Å, positions are Cartesian, and atoms are counted from 0.", "primitive_cell": {"symbols": ["Si", "Si", "Si", "O", "O", "O", "O", "O", "O"], "cell": [[4.9076, 0.0, 0.0], [-2.4538, 4.2501, 0.0], [0.0, 0.0, 5.4025]], "positions": [[2.2936, 0.0, 3.6016], [3.7608, 1.9863, 1.8008], [1.307, 2.2638, 0.0], [-1.0976, 3.095, 2.9776], [0.3223, 1.752, 1.1768], [0.7753, 3.6532, 4.7784], [3.2291, 0.5969, 2.4248], [1.3562, 1.1551, 4.2256], [2.7761, 2.4981, 0.624]]}, "struck_atom_of_the_primitive_cell": 3, "supercell_in_primitive_vectors": [[-1, -3, 1], [3, 1, -1], [0, 2, 2]], "struck_atom_of_the_supercell": {"number": 3, "starts_at": [3.805, -5.407, 8.384]}, "supercell_after_the_kick_of_13.1_eV": {"symbols": ["Si", "Si", "Si", "O", "O", "O", "O", "O", "O", "Si", "Si", "Si", "O", "O", "O", "O", "O", "O", "Si", "Si", "Si", "O", "O", "O", "O", "O", "O", "Si", "Si", "Si", "O", "O", "O", "O", "O", "O", "Si", "Si", "Si", "O", "O", "O", "O", "O", "O", "Si", "Si", "Si", "O", "O", "O", "O", "O", "O", "Si", "Si", "Si", "O", "O", "O", "O", "O", "O", "Si", "Si", "Si", "O", "O", "O", "O", "O", "O", "Si", "Si", "Si", "O", "O", "O", "O", "O", "O", "Si", "Si", "Si", "O", "O", "O", "O", "O", "O", "Si", "Si", "Si", "O", "O", "O", "O", "O", "O", "Si", "Si", "Si", "O", "O", "O", "O", "O", "O", "Si", "Si", "Si", "O", "O", "O", "O", "O", "O", "Si", "Si", "Si", "O", "O", "O", "O", "O", "O", "Si", "Si", "Si", "O", "O", "O", "O", "O", "O", "Si", "Si", "Si", "O", "O", "O", "O", "O", "O", "Si", "Si", "Si", "O", "O", "O", "O", "O", "O", "Si", "Si", "Si", "O", "O", "O", "O", "O", "O", "Si", "Si", "Si", "O", "O", "O", "O", "O", "O", "Si", "Si", "Si", "O", "O", "O", "O", "O", "O"], "cell": [[2.4538, -12.7503, 5.4025], [12.269, 4.2501, -5.4025], [-4.9076, 8.5002, 10.8049]], "positions": [[7.24, -8.56, 8.99], [8.65, -6.51, 7.21], [6.21, -6.22, 5.39], [1.2, -3.76, 7.61], [5.21, -6.63, 6.6], [5.65, -4.97, 10.01], [8.11, -7.92, 7.79], [6.29, -7.47, 9.69], [7.69, -6.0, 6.0], [4.7, -4.38, 8.82], [6.26, -2.2, 7.19], [3.91, -1.85, 5.3], [1.41, -1.14, 8.25], [2.92, -2.36, 6.46], [3.3, -0.75, 10.08], [5.65, -3.57, 7.77], [3.71, -3.32, 9.57], [5.39, -1.65, 5.93], [4.77, -4.25, 14.42], [6.23, -2.33, 12.54], [3.75, -2.16, 10.72], [1.3, -1.19, 13.72], [2.76, -2.57, 11.93], [3.16, -0.62, 15.57], [5.73, -3.69, 13.24], [3.8, -3.08, 14.97], [5.24, -1.96, 11.31], [2.32, 0.05, 3.57], [3.79, 1.96, 1.75], [1.34, 2.25, -0.02], [-0.93, 3.29, 2.87], [0.32, 1.76, 1.14], [0.77, 3.7, 4.86], [3.2, 0.56, 2.31], [1.42, 1.25, 4.18], [2.82, 2.51, 0.57], [2.34, -0.05, 8.99], [3.76, 2.05, 7.24], [1.33, 2.3, 5.41], [-1.11, 3.04, 8.32], [0.36, 1.69, 6.56], [0.79, 3.56, 10.09], [3.26, 0.65, 7.86], [1.38, 1.02, 9.72], [2.79, 2.57, 6.06], [2.22, -0.03, 14.38], [3.72, 1.95, 12.63], [1.28, 2.21, 10.82], [-1.1, 3.17, 13.8], [0.25, 1.76, 11.99], [0.81, 3.69, 15.56], [3.18, 0.54, 13.2], [1.3, 1.13, 15.04], [2.73, 2.51, 11.48], [-0.2, 4.2, 8.98], [1.27, 6.26, 7.22], [-1.21, 6.53, 5.52], [-3.63, 7.31, 8.42], [-2.11, 5.99, 6.75], [-1.64, 7.83, 10.12], [0.69, 4.88, 7.82], [-1.16, 5.28, 9.69], [0.27, 6.85, 6.07], [-0.09, 4.3, 14.37], [1.35, 6.23, 12.57], [-1.15, 6.45, 10.81], [-3.55, 7.37, 13.84], [-2.12, 6.04, 12.03], [-1.56, 8.04, 15.52], [0.87, 4.81, 13.17], [-0.96, 5.54, 14.93], [0.35, 6.68, 11.37], [9.65, -4.33, 3.6], [11.07, -2.29, 1.88], [8.72, -1.93, 0.01], [6.26, -1.14, 2.93], [7.75, -2.48, 1.18], [8.18, -0.69, 4.72], [10.53, -3.74, 2.37], [8.71, -3.21, 4.27], [10.2, -1.74, 0.63], [9.6, -4.26, 9.01], [11.1, -2.31, 7.26], [8.71, -2.05, 5.4], [6.29, -1.09, 8.36], [7.75, -2.49, 6.64], [8.1, -0.58, 10.27], [10.56, -3.72, 7.82], [8.72, -3.05, 9.6], [10.2, -1.82, 6.0], [7.23, -0.03, 3.6], [8.64, 2.02, 1.78], [6.21, 2.26, -0.04], [3.86, 3.02, 2.97], [5.26, 1.7, 1.15], [5.79, 3.62, 4.71], [8.13, 0.63, 2.43], [6.32, 1.09, 4.34], [7.69, 2.5, 0.56], [7.2, 0.05, 9.07], [8.62, 2.16, 7.4], [6.26, 2.27, 5.45], [3.77, 3.14, 8.44], [5.24, 1.84, 6.63], [5.65, 3.7, 10.22], [8.18, 0.71, 7.96], [6.24, 1.19, 9.69], [7.7, 2.56, 6.13], [7.19, 0.0, 14.37], [8.7, 2.09, 12.6], [6.19, 2.31, 10.85], [3.78, 3.01, 13.85], [5.2, 1.76, 12.01], [5.76, 3.59, 15.53], [8.13, 0.76, 13.3], [6.17, 1.03, 15.08], [7.66, 2.59, 11.47], [4.74, 4.29, 9.02], [6.19, 6.22, 7.19], [3.73, 6.47, 5.38], [1.38, 7.33, 8.43], [2.71, 6.0, 6.54], [3.25, 7.97, 10.23], [5.66, 4.82, 7.8], [3.84, 5.5, 9.6], [5.16, 6.79, 6.08], [14.61, -4.1, 3.7], [16.15, -1.9, 2.01], [13.61, -1.83, 0.24], [10.91, -1.33, 3.19], [12.61, -2.35, 1.4], [12.87, -0.62, 4.88], [15.6, -3.23, 2.77], [13.53, -3.11, 4.37], [15.04, -1.44, 0.9], [11.66, -0.12, 3.94], [13.71, 2.03, 1.65], [11.12, 2.24, -0.03], [8.64, 3.14, 2.95], [10.12, 1.82, 1.18], [10.57, 3.56, 4.73], [12.2, 0.94, 2.8], [10.67, 0.89, 4.71], [12.62, 2.45, 0.53], [12.1, -0.05, 9.0], [13.55, 1.92, 7.15], [11.0, 2.25, 5.56], [8.53, 3.29, 8.57], [10.16, 2.1, 6.93], [10.66, 3.64, 10.14], [13.01, 0.54, 7.79], [11.19, 1.1, 9.65], [12.57, 2.37, 5.93], [9.66, 4.23, 3.58], [11.15, 6.16, 1.76], [8.67, 6.45, 0.0], [6.19, 7.33, 3.01], [7.69, 6.05, 1.23], [8.07, 7.91, 4.81], [10.63, 4.77, 2.4], [8.79, 5.44, 4.2], [10.18, 6.63, 0.55], [9.62, 4.35, 9.13], [11.07, 6.3, 7.24], [8.65, 6.52, 5.4], [6.34, 7.28, 8.4], [7.64, 5.94, 6.52], [8.12, 7.97, 10.27], [10.46, 4.96, 7.89], [8.84, 5.5, 9.94], [10.09, 6.83, 6.06], [7.2, 8.48, 9.05], [8.67, 10.51, 7.26], [6.23, 10.77, 5.42], [3.83, 11.63, 8.22], [5.26, 10.16, 6.57], [5.71, 12.11, 10.08], [8.14, 9.12, 7.9], [6.18, 9.58, 9.64], [7.68, 11.01, 6.07]]}}, "run_times": ["r²SCAN relaxation of the crystal's own cell in VASP (9 atoms): 445 s on 16 vCPUs (AMD EPYC).", "r²SCAN relaxation in VASP (180 atoms): 1,150 s on 32 vCPUs (AMD EPYC).", "a leg of a r²SCAN trajectory in VASP, 5 runs (180 atoms): 1,207 to 3,723 s each on 32 vCPUs (AMD EPYC).", "r²SCAN relaxation after a trajectory, in VASP, 2 runs (180 atoms): 991 to 1,342 s each on 32 vCPUs (AMD EPYC).", "single points in VASP (r²SCAN, PBEsol, RPBE), 3 runs (180 atoms): 275 to 312 s each on 32 vCPUs (AMD EPYC).", "single point in VASP (r²SCAN), 7 runs (180 atoms): 314 to 905 s each on 32 vCPUs (AMD EPYC).", "single points in VASP (r²SCAN, HSE06), 3 runs (180 atoms): 1,228 to 1,849 s each on 32 vCPUs (AMD EPYC).", "r²SCAN single point in VASP, with Bader's charges by critic2 (180 atoms): 228 s on 32 vCPUs (Intel Xeon)."]}